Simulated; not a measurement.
{"formula": "RbBa2P5O15", "space_group": "Pc", "property": "refractive index and optical absorption", "method": {"name": "r²SCAN by independent particles, moved to HSE06's gap, without excitons, local fields, phonons or spin–orbit coupling", "program": "dft", "known_error": "In our tests on 54 crystals with direct gaps over 1.2 eV, it missed the refractive index measured below the gap by 3% on average, while Abbe numbers were about a quarter too high, and absorption near the edge was often only half the measured."}, "notes": ["The onsets share the error of HSE06's gap. In our tests on 19 crystals other than halides to which it gave over 6 eV, HSE06 missed the measured gap, mostly an edge of absorption, by 0.65 eV on average, and was usually too narrow.", "The remaining notes are on the crystal's structure and ground state.", "The gap in r²SCAN is typically 20 to 30% too narrow, by our tests."], "structure": {"cell": {"a": 8.716, "b": 7.334, "c": 13.935, "beta": 128.48}, "sites": [["Rb", "2a", 0, 0.1412, 0.0004], ["Ba", "2a", 0.1829, 0.3402, 0.3788], ["Ba", "2a", 0.5922, 0.3707, 0.2904], ["P", "2a", 0.0921, 0.3933, 0.6082], ["P", "2a", 0.3924, 0.158, 0.985], ["P", "2a", 0.4161, 0.152, 0.7836], ["P", "2a", 0.7601, 0.3456, 0.6195], ["P", "2a", 0.8058, 0.0494, 0.1866], ["O", "2a", 0.1987, 0.455, 0.1986], ["O", "2a", 0.2353, 0.2242, 0.646], ["O", "2a", 0.2953, 0.013, 0.4789], ["O", "2a", 0.3289, 0.2117, 0.8533], ["O", "2a", 0.361, 0.3239, 0.0338], ["O", "2a", 0.4242, 0.049, 0.2773], ["O", "2a", 0.5777, 0.3591, 0.4899], ["O", "2a", 0.5896, 0.2674, 0.8291], ["O", "2a", 0.621, 0.1231, 0.0555], ["O", "2a", 0.7587, 0.1634, 0.6816], ["O", "2a", 0.8112, 0.1244, 0.2882], ["O", "2a", 0.8167, 0.4961, 0.7075], ["O", "2a", 0.9364, 0.2987, 0.616], ["O", "2a", 0.979, 0.0825, 0.1922], ["O", "2a", 0.9947, 0.435, 0.4769]], "relaxed_in": "r²SCAN", "starting_structure": "a measured one from the Crystallography Open Database"}, "values": {"refractive_index_at_long_wavelengths": 1.59, "electronic_permittivity": 2.52, "refractive_index_at_589_nm": 1.6, "birefringence_at_long_wavelengths": 0.009, "birefringence_at_589_nm": 0.009, "abbe_number": 80, "onset_of_direct_absorption_at_1_per_μm_eV": 7.98, "onset_above_band_gap_eV": 0.84, "onset_of_direct_absorption_at_10_per_μm_eV": 8.9, "direct_absorption_at_589_nm_per_μm": 0, "efficiency_of_an_ideal_solar_cell_0.5_μm_thick_by_direct_absorption_percent": 0.0}, "ground_state": {"method": "r²SCAN", "program": "dft", "energy_above_hull_meV_per_atom": 5, "magnetic_order": "none"}, "notes_on_the_results": {"notes": ["Every transition is moved up by 1.15 eV, which makes the least direct gap 7.18 eV, as in HSE06. The band gap in HSE06 is 7.14 eV, and without phonons nothing is absorbed between the two.", "The transition across r²SCAN's least direct gap, at Γ, is weak: its Kane energy 2|p|²/m is 0.07 eV, as a mean over polarisations. The first transition at that point whose mean Kane energy is 1 eV or more lies 1.63 eV higher.", "Direct absorption that is under 1 per μm, but can still matter in a thick piece, begins at the least direct gap of 7.18 eV.", "Some polarisation reaches 1 per μm at 7.83 eV, and at 8.22 eV all of them do, a spread of 0.40 eV. The first polarisation lies nearly perpendicular to the ab plane and the last at 17° from a, 69° apart.", "Up to 14 eV, the mean ε₂, smoothed by 0.1 eV, has a peak of 3.1 at 11.4 eV."]}, "run_times": {"this_property": ["HSE06 single point with band energies (46 atoms, 8 k-points, bands at 5 k-points): 4.5 min on 16 vCPUs (Intel Xeon).", "r²SCAN single point with independent-particle optics, 2 runs (46 atoms, 24 k-points): 26 s (1 k-point for the optics, 118 empty bands) and 13 min (175 empty bands, k·p interpolation between the k-points) on 16 vCPUs (AMD EPYC).", "Together these used 4.9 vCPU-hours."]}}